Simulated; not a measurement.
{"formula": "Ca3Cu2Zn2As4", "space_group": "P-3m1", "property": "point defect", "of": {"defect": "Zn on Ca's site", "site": ["Ca", "2c", 0, 0, 0.2661]}, "method": {"name": "r²SCAN supercell at one k-point, searched from several starting structures in PBEsol, corrected for its size, and set against HSE06's band edges", "program": "VASP 6.6.1, with our DFT code for the band edges and the permittivity, and pydefect 0.10.1 for the correction"}, "notes": ["An electron that might trap itself beside it wasn't sought. Only the nearest neighbours are listed, so longer bonds may be left out."], "caution": "Some of these results are doubtful; see the notes after them.", "structure": {"cell": {"a": 4.155, "c": 14.911}, "sites": [["Ca", "1a", 0, 0, 0], ["Ca", "2c", 0, 0, 0.2661], ["Cu", "2d", "1/3", "2/3", 0.1347], ["Zn", "2d", "1/3", "2/3", 0.5616], ["As", "2d", "1/3", "2/3", 0.3876], ["As", "2d", "1/3", "2/3", 0.8669]], "relaxed_in": "r²SCAN", "starting_structure": "a calculated one from the Open Quantum Materials Database"}, "values": {"stable_charges": null, "transition_levels": null, "formation_energy_with_fermi_level_at_valence_band_top_eV": null, "formation_energy_with_fermi_level_in_mid_gap_eV": null}, "ground_state": {"method": "r²SCAN", "program": "our DFT code", "energy_above_hull_meV_per_atom": 0, "magnetic_order": "none"}, "notes_on_the_results": {"notes": ["Charges from +2 to −2 were calculated, in a supercell of 77 atoms whose images lie 11.0 Å apart. There, at one mean-value k-point, away from Γ, VASP relaxed 20 defect structures with PBEsol, and then, with r²SCAN, the best at each charge that the defect held. A relaxation stops, often at its first step in the second functional, once it is predicted to gain under 4 meV more in the first or 8 meV in the second, and that gain is counted. One that runs out of steps may have up to 50 meV left. The size correction (after Kumagai and Oba) uses a static permittivity of 17 to 21 by axis, from our DFT code's perturbation theory with r²SCAN. That functional gives this crystal a direct gap of only 0.21 eV, so the permittivity is a rough one, from a coarse k-mesh that avoids the points of high symmetry. Of two sites it is on the one that is lowest at a charge of 0, by 0.23 eV in PBEsol. Its other charges were started only there, and on another site its levels may differ.", "The band edges are HSE06's, by our DFT code, 0.7 eV apart. Aligned by the mean electrostatic potential, HSE06's valence-band top lies 0.24 eV below r²SCAN's, and its conduction-band bottom 0.21 eV above r²SCAN's, whose gap is 0.21 eV with the supercell's settings. Unless it is said below, a deep level stays put while those edges move, so its depth changes by that edge's shift.", "The defect's levels aren't settled, since not every starting structure settled in the search for a distortion that traps a hole there.", "What follows is what came out all the same, and none of it is settled. As the Fermi level rises through the gap, the defect's charge goes from 0 to −1. (0/−1) lies 0.28 eV above the valence-band top and 0.39 eV below the conduction-band bottom.", "At a charge of 0, it has 3 As at 2.51 to 2.61 Å, 2 Cu at 2.77 to 2.81 Å and 1 Zn at 2.97 Å, where Ca had 6 As at 3.01 to 3.11 Å, 3 Cu at 3.10 Å and 3 Zn at 3.51 Å (of which 1 Cu is now 3.88 Å away, 2 Zn are now 3.87 to 3.89 Å away and 3 As are now 3.67 to 3.78 Å away), and lies 1.0 Å off the site. At a charge of −1, with one unpaired electron and 37% of the atoms' spin on one Zn, it has 3 Cu at 2.67 to 2.71 Å, 3 As at 2.88 Å and 1 Ca at 3.44 Å, where Ca had 6 As at 3.01 to 3.11 Å, 3 Cu at 3.10 Å and 3 Zn at 3.51 Å (of which 3 Zn are now 3.86 Å away and 3 As are now 3.28 Å away), and lies 0.5 Å off the site.", "Formation energy, not settled: 1.33 eV with the Fermi level in mid-gap (1.38 eV at the valence-band top and 0.99 eV at the conduction-band bottom), under the conditions of growth that favour the defect most, with chemical potentials, counted from the elements at 0 K, of −0.55 eV for Zn and −2.73 eV for Ca, in equilibrium with solid Ca₂CuZn₂As₃ (structure by analogy) and solid CaCu₄As₂ (structure by analogy). Under the conditions that favour it least, it costs 0.42 eV more.", "At a charge of 0 the defect can capture an electron from the conduction-band bottom, which frees 0.39 eV. Its luminescence isn't settled, since its levels aren't, so these numbers are only for information. The atoms then move, by 9.7 amu^½ Å in mass-weighted distance, and give 0.28 eV to phonons, so the emission peaks at 0.11 eV. Of that relaxation, 0.03 eV is the correction for the cell's size, mostly for the ions' polarisation beyond it. The motion and its forces are only those within the cell. By the forces that set off that motion, the phonons' mean energy is 10 meV, and so the Huang–Rhys factor is 29. That makes the band 0.12 eV wide at half its height in the cold, and 0.29 eV at 300 K. The two states' parabolas cross 0.01 eV up, which is the classical barrier to capture without light. Any error in HSE06's gap passes into these energies.", "Not every starting structure settled in the search for a distortion that traps a hole at a charge of 0, so a lower state at a charge of +1 may have been missed.", "The remaining notes are on the crystal's structure and ground state.", "In r²SCAN, a gap as narrow as this crystal's is often half the real one, or less."], "on_the_method": {"known_error": "This sort of defect wasn't checked systematically, but donors' levels deeper than 0.1 eV were 0.4 eV from measured ones on average, and anion vacancies' 0.6 eV; formation energies were 0.5 eV off for Schottky and Frenkel pairs, nearly all in halides, and a like calculation of neutral oxygen vacancies was 0.8 eV off."}}, "run_times": {"this_property": ["Our DFT code, r²SCAN single point (11 atoms, 72 k-points): 8 s on 4 vCPUs (AMD EPYC).", "Our DFT code, HSE06 single point with band energies, 3 runs (11 atoms, 98 k-points): from 69 s (bands at 1 k-point) to 2.2 min (bands at 4 k-points) on 16 vCPUs (AMD EPYC), summing to 4.7 min.", "Our DFT code, r²SCAN single point with band energies (11 atoms, 98 k-points, bands at 4 k-points): 7 s on 4 vCPUs (AMD EPYC).", "Our DFT code, r²SCAN DFPT permittivity and Born charges with their ground state (11 atoms, 54 k-points): 3.0 min on 16 vCPUs (AMD EPYC).", "Our DFT code, r²SCAN DFPT Γ-point phonons with their ground state (11 atoms, 54 k-points): 8.1 min on 16 vCPUs (AMD EPYC).", "pydefect, finite-size charge corrections, 20 runs: 2 to 4 s each on 4 vCPUs (AMD EPYC), summing to 57 s.", "Its runs, timed or not, include those on the perfect crystal, and any on an element, but not those behind its hull of competing phases."]}}